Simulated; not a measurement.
{"formula": "NaPt3O4", "space_group": "Pm-3n", "property": "plasma frequency and Fermi velocity", "method": {"name": "r²SCAN", "program": "The DFT code and BoltzTraP2 26.3.1", "known_error": "In our tests on 28 metals, its plasma frequencies missed the measured ones by 13% in the median and were mostly too high, most of all in the magnets Fe and FeSn, at 1.7 and 2.6 times the measured."}, "notes": ["BoltzTraP2 interpolated the bands from 140 irreducible k-points. The sums over the Fermi surface are at 300 K, without spin–orbit coupling. The plasma frequency is Drude's, unscreened. All electrons are taken to have one mean free path λ, which isn't calculated. Correlations that make electrons heavier are left out."], "values": {"plasma_frequency_eV": 4.22, "rms_fermi_velocity_1e5_m_per_s": 7.85, "resistivity_times_mean_free_path_1e-16_ohm_m2": 22.4}, "structure": {"cell": {"a": 5.701}, "sites": [["Na", "2a", 0, 0, 0], ["Pt", "6c", 0.25, 0, 0.5], ["O", "8e", 0.25, 0.25, 0.25]], "relaxed_in": "r²SCAN", "starting_structure": "a measured one from the Crystallography Open Database"}, "ground_state": {"method": "r²SCAN", "program": "dft", "energy_above_hull_meV_per_atom": 0, "magnetic_order": "none"}, "notes_on_the_results": {"notes": ["On their own k-mesh, these sums have 0.13 states per eV and atom at the Fermi level."]}, "run_times": {"this_property": ["r²SCAN single point with band energies, 2 runs (16 atoms, 256 k-points): 14 s (bands at 28 k-points) and 18 s (bands at 55 k-points) on 4 vCPUs (AMD EPYC).", "r²SCAN single point with band energies, 3 runs (16 atoms, 256 k-points): from 12 s (bands at 140 k-points) to 20 s (bands at 320 k-points) on 16 vCPUs (AMD EPYC), summing to 48 s.", "BoltzTraP2, band interpolation and Boltzmann transport, 3 runs (16 atoms, 4 bands): from 9 s (28 irreducible k-points) to 13 s (140 irreducible k-points) on 4 vCPUs (AMD EPYC), summing to 34 s.", "Together these used 17 vCPU-minutes."]}}